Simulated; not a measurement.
{"material": "A free film of polar orthorhombic (Pca2₁) ZrO2 with (100) faces, 6 layers of cations thick, in a 1×2 cell, at its crystal's own lattice, bare, doped with 1 × (2 Lu for Zr and 1 O vacancy) in the cell", "series": ["A free film of polar orthorhombic (Pca2₁) ZrO2 with (100) faces, 6 layers of cations thick, in a 1×2 cell, at its crystal's own lattice, bare, doped with 1 × (a dopant's neutral group) in the cell. What changes is the dopant.", "A free film of ZrO2, 6 layers of cations thick, with 4 in each, at its crystal's own lattice, doped with 1 × (2 Lu for Zr and 1 O vacancy) in the cell. What changes is the phase and its face.", "A free film of a compound in the phase polar orthorhombic (Pca2₁) with (100) faces, 6 layers of cations thick, in a 1×2 cell, at its crystal's own lattice, bare, doped with 1 × (2 Lu for the host's cation and 1 O vacancy) in the cell. What changes is the compound."], "method": "Plane-wave PAW DFT in VASP 6.6.1, with static nuclei and a 600 eV cutoff, on a neutral periodic film of Zr22Lu2O47 with 14 Å of vacuum and a dipole correction. It was cut from the crystal's r²SCAN+rVV10 structure (indexed on a cell of 5.273, 5.062 and 5.085 Å at 90.0°, 90.0° and 90.0°), with a face of 5.062 × 10.169 Å at 90.0°. The 4f shell of Lu is held in the core. Energies are on a 2×1 k-mesh that is shifted off Γ. Levels are on a 2×1 one with Γ, which can miss a band's edge, and so are HSE06's energies, as differences from r²SCAN+rVV10's. One-shot HSE06 is HSE06's energy and levels on r²SCAN+rVV10's orbitals, without self-consistency. There is no vibrational energy, substrate or electrode. The cell has 24 cation sites, 4 in each layer, so the dopants aren't dilute. At each depth the learned potential PET-MAD, with an electrostatic term of ours, searched their sites and surroundings, from the undoped film's r²SCAN+rVV10 structure. The dopants stay in the named layers of cations, or for an anion beside them, and anything that only balances their charge may lie about a layer further. The middle is only 2 layers under a face's, so it isn't the bulk. It is both central layers, which dopants may share, so the sign of the vacuum's step there can depend on which the search took. r²SCAN+rVV10 relaxed the lowest few, with every atom free and steps from PET-MAD, and the other functionals' values are single points on the lowest that keeps the phase, or failing that the lowest. For the solution energy the undoped film takes up 2 cations of bixbyite Lu2O3 and gives off 2 cations of monoclinic ZrO2. By our own mark, a doped film keeps its phase if the bonds of the half of its cations that lie furthest from the dopants are, as vectors, within 0.16 Å of the undoped film's on average.", "known_errors": ["r²SCAN+rVV10's segregation energies, against 4 estimated from annealed surfaces (Y in ZrO2 and Al2O3, Ca in MgO and Mg in Al2O3): 143% off on average (our mark is 50%), and 3 are too large in size; 4 of 4 have the right sign. This missed our marks. Their trends across dopants, and the solution energies, are unchecked.", "The crystals' ionisation energies in HSE06, one-shot or self-consistent, against 9 from photoemission on oxides and GaN: 7% off on average (our mark is 10%), and 3 are too large in size; the changes between them are 71% off (mark 50%), and 24 of 27 go the right way. This missed our marks.", "A search with twice the effort, from another seed, found a lower form, by over 0.05 eV a cell, in 3 of 35 of the dopants' depths that keep their phase. The largest gain was 1.05 eV a cell, or 70% of their mean solution energy.", "In PBEsol, Quantum ESPRESSO's energies for each area differ from VASP's by 1.1% on average, in 82 of our bare films.", "On average over the 319 of our bare ZrO2 films that had both, one-shot HSE06 differs from self-consistent HSE06 by 0.2% in the energy for each area, +0.05 eV (+0.6%) in the ionisation energy and +0.12 eV (+2.4%) in the gap.", "A dopant's own empty level may be further off. One-shot gaps are wider than self-consistent ones by 10% in TiO2, 32% in CeO2, and within 5% of them in our other compounds that had both.", "A doped film often has several nearly tied forms, and which is lowest can change the vacuum's step by 1 eV, or as much as its whole size."], "doubts": ["Some of these results are doubtful; see the notes after them."], "thickness_at_the_crystal's_density_nm": 1.58, "segregation_energy_eV_per_Lu": {"about": "The film's energy with the dopants there, over that with them in its middle.", "in the top layer": {"r²SCAN+rVV10": -0.278, "r²SCAN": -0.236, "PBEsol": -0.258, "LDA": -0.354, "one-shot HSE06": -0.254, "methods_agree_on_the_sign": "yes"}, "in the second layer": {"r²SCAN+rVV10": -0.212, "r²SCAN": -0.228, "PBEsol": -0.302, "LDA": -0.263, "one-shot HSE06": -0.32, "methods_agree_on_the_sign": "yes"}}, "about_the_edges": "Against the vacuum beside each face. The film's own edges are its last filled and first empty levels, wherever in the film they lie.", "the_undoped_film's_own_edges_eV": {"r²SCAN+rVV10": {"top": {"ionisation_energy": 7.57, "electron_affinity": 3.57}, "bottom": {"ionisation_energy": 7.57, "electron_affinity": 3.57}, "gap": 4.01}, "one-shot HSE06": {"top": {"ionisation_energy": 8.34, "electron_affinity": 3.12}, "bottom": {"ionisation_energy": 8.34, "electron_affinity": 3.12}, "gap": 5.21}}, "about_the_sites": "Coordinations are Hoppe's effective ones, with their weighted bond lengths, and charges are Bader's. A vacancy's place is the undoped film's O site that is left over when the others are paired with the doped film's anions. Those often move so that two or more sites share the vacancy, and another of them, a few Å away, could then as well have been given.", "with_the_dopants": {"in the top layer": {"search": "PET-MAD relaxed 807 starts, of which 111 left the phase, and r²SCAN+rVV10 relaxed 3. Of PET-MAD's starts, 11 came from the forms that like dopants or hosts take. The others ended -0.13 (out of the phase) and +0.28 eV from this one.", "r²SCAN+rVV10_change_in_the_bonds_far_from_them_A": 0.01, "that_change_in_each_layer_from_the_top_A": [0.49, 0.13, 0.04, 0.02, 0.01, 0.01], "solution_energy_eV_per_Lu": {"r²SCAN+rVV10": 0.302, "r²SCAN": 0.337, "PBEsol": 0.215, "LDA": 0.08, "one-shot HSE06": 0.285, "methods_agree_on_the_sign": "yes"}, "change_from_the_undoped_film_in_the_top's_vacuum_over_the_bottom's_eV": {"r²SCAN+rVV10": -0.55, "r²SCAN": -0.55, "PBEsol": -0.53, "LDA": -0.52}, "the_film's_own_edges_eV": {"r²SCAN+rVV10": {"top": {"ionisation_energy": 7.04, "electron_affinity": 3.05}, "bottom": {"ionisation_energy": 7.58, "electron_affinity": 3.59}, "gap": 3.99}, "one-shot HSE06": {"top": {"ionisation_energy": 7.8, "electron_affinity": 2.72}, "bottom": {"ionisation_energy": 8.34, "electron_affinity": 3.26}, "gap": 5.08}}, "r²SCAN+rVV10_sites": [{"what": "Lu", "depth_under_the_top_layer_A": 0.07, "coordination": 4.1, "bond_A": 2.076, "bader_charge_e": 2.05}, {"what": "Lu", "depth_under_the_top_layer_A": 0.05, "distances_to_those_before_A": [3.77], "coordination": 4.2, "bond_A": 2.08, "bader_charge_e": 2.05}, {"what": "O vacancy", "depth_under_the_top_layer_A": -1.11, "distances_to_those_before_A": [2.34, 2.61]}]}, "in the second layer": {"search": "PET-MAD relaxed 809 starts, of which 239 left the phase, and r²SCAN+rVV10 relaxed 5. Of PET-MAD's starts, 13 came from the forms that like dopants or hosts take. The others ended +0.08 (out of the phase), +0.23, +0.37 and +0.45 eV from this one.", "r²SCAN+rVV10_change_in_the_bonds_far_from_them_A": 0.02, "that_change_in_each_layer_from_the_top_A": [0.99, 0.51, 0.09, 0.03, 0.01, 0.01], "solution_energy_eV_per_Lu": {"r²SCAN+rVV10": 0.368, "r²SCAN": 0.345, "PBEsol": 0.171, "LDA": 0.172, "one-shot HSE06": 0.218, "methods_agree_on_the_sign": "yes"}, "change_from_the_undoped_film_in_the_top's_vacuum_over_the_bottom's_eV": {"r²SCAN+rVV10": -0.1, "r²SCAN": -0.09, "PBEsol": -0.09, "LDA": -0.08}, "the_film's_own_edges_eV": {"r²SCAN+rVV10": {"top": {"ionisation_energy": 7.49, "electron_affinity": 3.48}, "bottom": {"ionisation_energy": 7.58, "electron_affinity": 3.57}, "gap": 4.01}, "one-shot HSE06": {"top": {"ionisation_energy": 8.26, "electron_affinity": 3.03}, "bottom": {"ionisation_energy": 8.35, "electron_affinity": 3.13}, "gap": 5.22}}, "r²SCAN+rVV10_sites": [{"what": "Lu", "depth_under_the_top_layer_A": 2.33, "coordination": 6.4, "bond_A": 2.247, "bader_charge_e": 2.17}, {"what": "Lu", "depth_under_the_top_layer_A": 2.59, "distances_to_those_before_A": [4.83], "coordination": 5.2, "bond_A": 2.202, "bader_charge_e": 2.11}, {"what": "O vacancy", "depth_under_the_top_layer_A": 1.03, "distances_to_those_before_A": [4.23, 2.48]}]}, "in the middle": {"search": "PET-MAD relaxed 958 starts, of which 513 left the phase, and r²SCAN+rVV10 relaxed 4. Of PET-MAD's starts, 15 came from the forms that like dopants or hosts take. The others ended -0.08 (out of the phase), +0.00 and +0.04 eV from this one.", "r²SCAN+rVV10_change_in_the_bonds_far_from_them_A": 0.12, "that_change_in_each_layer_from_the_top_A": [0.02, 0.03, 0.11, 0.37, 0.42, 0.34], "solution_energy_eV_per_Lu": {"r²SCAN+rVV10": 0.581, "r²SCAN": 0.573, "PBEsol": 0.473, "LDA": 0.434, "one-shot HSE06": 0.538, "methods_agree_on_the_sign": "yes"}, "change_from_the_undoped_film_in_the_top's_vacuum_over_the_bottom's_eV": {"r²SCAN+rVV10": 0.29, "r²SCAN": 0.29, "PBEsol": 0.26, "LDA": 0.25}, "the_film's_own_edges_eV": {"r²SCAN+rVV10": {"top": {"ionisation_energy": 7.58, "electron_affinity": 3.84}, "bottom": {"ionisation_energy": 7.3, "electron_affinity": 3.55}, "gap": 3.74}, "one-shot HSE06": {"top": {"ionisation_energy": 8.35, "electron_affinity": 3.4}, "bottom": {"ionisation_energy": 8.06, "electron_affinity": 3.11}, "gap": 4.95}}, "r²SCAN+rVV10_sites": [{"what": "Lu", "depth_under_the_top_layer_A": 7.85, "coordination": 6.3, "bond_A": 2.19, "bader_charge_e": 2.1}, {"what": "Lu", "depth_under_the_top_layer_A": 7.81, "distances_to_those_before_A": [3.75], "coordination": 5.5, "bond_A": 2.162, "bader_charge_e": 2.08}, {"what": "O vacancy", "depth_under_the_top_layer_A": 9.07, "distances_to_those_before_A": [2.42, 2.17]}]}}, "r²SCAN+rVV10_structure_with_the_dopants_in_the_top_layer": {"cell_A": [[5.062, 0.0, 0.0], [0.0, 10.169, 0.0], [0.0, 0.0, 29.3]], "fractional_positions": {"O": "0.4752 0.0082 0.7615; 0.9499 0.7865 0.7611; 0.0718 0.2703 0.7587; 0.9089 0.5377 0.7030; 0.9424 0.0381 0.6985; 0.4957 0.7605 0.6872; 0.4866 0.2468 0.6859; 0.4434 0.5027 0.6780; 0.4702 0.0037 0.6700; 0.9878 0.7748 0.6667; 0.9725 0.2799 0.6635; 0.0490 0.5417 0.6112; 0.0547 0.0381 0.6083; 0.5392 0.7482 0.5964; 0.5320 0.2500 0.5951; 0.5283 0.4982 0.5866; 0.5305 0.9993 0.5826; 0.0543 0.2920 0.5717; 0.0602 0.7933 0.5711; 0.9364 0.5447 0.5203; 0.9401 0.0426 0.5186; 0.4632 0.7465 0.5059; 0.4663 0.2475 0.5052; 0.4648 0.4967 0.4952; 0.4679 0.9968 0.4934; 0.9391 0.2932 0.4811; 0.9368 0.7927 0.4804; 0.0532 0.5416 0.4293; 0.0529 0.0409 0.4283; 0.5271 0.7469 0.4162; 0.5271 0.2474 0.4158; 0.5248 0.4965 0.4028; 0.5244 0.9967 0.4018; 0.0513 0.2888 0.3909; 0.0520 0.7889 0.3905; 0.9528 0.5318 0.3373; 0.9543 0.0310 0.3366; 0.4759 0.7462 0.3276; 0.4771 0.2463 0.3274; 0.4775 0.4952 0.3080; 0.4787 0.9952 0.3073; 0.9593 0.2745 0.3006; 0.9575 0.7750 0.3002; 0.9980 0.5070 0.2443; 0.9989 0.0075 0.2437; 0.4887 0.7429 0.2386; 0.4903 0.2438 0.2385", "Zr": "0.2530 0.1300 0.7254; 0.7162 0.8945 0.7245; 0.7226 0.6184 0.6441; 0.7360 0.1229 0.6377; 0.2725 0.3759 0.6318; 0.2717 0.8722 0.6293; 0.2593 0.6208 0.5514; 0.2590 0.1223 0.5494; 0.7340 0.3716 0.5405; 0.7351 0.8701 0.5397; 0.7312 0.6210 0.4601; 0.7337 0.1216 0.4593; 0.2620 0.3707 0.4501; 0.2609 0.8705 0.4498; 0.2572 0.6221 0.3688; 0.2567 0.1222 0.3683; 0.7354 0.3706 0.3597; 0.7359 0.8706 0.3594; 0.7380 0.6248 0.2756; 0.7394 0.1248 0.2753; 0.2532 0.3693 0.2706; 0.2524 0.8694 0.2703", "Lu": "0.1836 0.6685 0.7210; 0.7771 0.3585 0.7203"}}, "notes_on_the_results": {"doubts": ["The film with the dopants in the top layer is only metastable. Another, in which the bonds far from them change by 0.35 Å, lies 0.13 eV a cell lower in r²SCAN+rVV10. No barrier towards the lower film was calculated, so this one may only rest on a shoulder on the way there.", "PET-MAD hasn't shown that the film with the dopants in the second layer returns to its phase with the host's own atoms put back, so its values may include a lasting rearrangement of the host.", "The film with the dopants in the middle is only metastable. Another, in which the bonds far from them change by 0.29 Å, lies 0.08 eV a cell lower in r²SCAN+rVV10. No barrier towards the lower film was calculated, so this one may only rest on a shoulder on the way there.", "With the dopants in the middle, the bonds of a face's layer change by 0.34 Å, though the film passes our mark, so the values that count from it include that rearrangement.", "The undoped film may have such a lower form too, whether or not its own record has found one, so this doesn't show that the dopants cause it."]}, "run_times": ["a crystal's r²SCAN+rVV10 relaxation in VASP, with steps from PET-MAD, 10 runs (12 to 24 atoms): 274 to 1,537 s each on 16 vCPUs (AMD EPYC, Intel Xeon).", "a search of the faces with the learned potential PET-MAD, 4 runs (36 to 72 atoms): 157 to 364 s each on 16 vCPUs (AMD EPYC, Intel Xeon).", "a film's r²SCAN+rVV10 relaxation in VASP, with steps from PET-MAD, 16 runs (36 to 72 atoms): 689 to 2,189 s each on 16 vCPUs (AMD EPYC, Intel Xeon).", "a crystal's r²SCAN+rVV10 relaxation in VASP, with steps from PET-MAD, 2 runs (12 atoms): 330 to 446 s each on 8 vCPUs (Intel Xeon).", "a search of the dopants' sites with the learned potential PET-MAD, 12 runs (71 atoms): 297 to 683 s each on 32 vCPUs (AMD EPYC, Intel Xeon).", "a search of the dopants' sites with the learned potential PET-MAD, 8 runs (71 atoms): 19 to 242 s each on 8 vCPUs (AMD EPYC, Intel Xeon).", "a film's single points in VASP, in r²SCAN+rVV10, r²SCAN, PBEsol and the LDA, with Bader's charges by critic2, 4 runs (71 to 72 atoms): 1,703 to 1,971 s each on 16 vCPUs (AMD EPYC, Intel Xeon).", "a film's one-shot HSE06 single point in VASP, after one in r²SCAN+rVV10, 4 runs (71 to 72 atoms): 1,126 to 1,414 s each on 16 vCPUs (AMD EPYC, Intel Xeon).", "a crystal's single points in VASP, in r²SCAN+rVV10, r²SCAN, PBEsol and the LDA, with Bader's charges by critic2 (24 atoms): 497 s on 8 vCPUs (AMD EPYC).", "a crystal's one-shot HSE06 single point in VASP, after one in r²SCAN+rVV10, 2 runs (24 to 40 atoms): 267 to 975 s each on 16 vCPUs (AMD EPYC).", "a crystal's r²SCAN+rVV10 relaxation in VASP, with steps from PET-MAD (40 atoms): 1,282 s on 32 vCPUs (Intel Xeon).", "a crystal's single points in VASP, in r²SCAN+rVV10, r²SCAN, PBEsol and the LDA, with Bader's charges by critic2 (40 atoms): 1,402 s on 32 vCPUs (Intel Xeon).", "a crystal's single points in VASP, in r²SCAN+rVV10, r²SCAN, PBEsol and the LDA, with Bader's charges by critic2 (12 atoms): 179 s on 16 vCPUs (AMD EPYC).", "a crystal's one-shot HSE06 single point in VASP, after one in r²SCAN+rVV10 (12 atoms): 197 s on 8 vCPUs (AMD EPYC)."]}